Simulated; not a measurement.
{"formula": "ZnScGaO4", "space_group": "Imma", "property": "elastic stiffness", "method": {"name": "r²SCAN, from the stresses under strains of about 1% with the atoms relaxed, at 0 K", "program": "dft", "known_error": "In our tests of r²SCAN on semiconductors and insulators without moments, the bulk modulus was typically 6% from the measured one (167 crystals), and the shear modulus 4%, mostly too high (57)."}, "notes": ["The constants are the independent ones, in Voigt's notation, with x along a and y in the plane of a and b.", "The first three moduli are a polycrystal's, as Hill's means of Reuss's and Voigt's bounds, and they give the sound speeds and the Debye temperature. The hydrostatic bulk modulus is a single crystal's, in the limit of zero pressure. The minimum conductivity is Cahill's estimate of what vibrations alone would carry in the same solid fully disordered, at high temperature, and isn't the crystal's.", "An elastically stable crystal can still have unstable vibrations.", "The remaining notes are on the crystal's structure and ground state.", "The gap in r²SCAN is typically 20 to 30% too narrow, by our tests."], "values": {"bulk_modulus_GPa": 176, "shear_modulus_GPa": 78.0, "young_modulus_GPa": 204, "poisson_ratio": 0.31, "elastically_stable": true, "elastic_constants_GPa": {"C11": 293, "C12": 92.3, "C13": 140, "C22": 308, "C23": 138, "C33": 244, "C44": 97.5, "C55": 98.3, "C66": 53.7}, "density_g_per_cm3": 5.22, "hydrostatic_bulk_modulus_GPa": 176, "bulk_modulus_bounds_GPa": [176, 176], "shear_modulus_bounds_GPa": [74.5, 81.6], "universal_anisotropy_index": 0.48, "bulk_over_shear_modulus": 2.26, "young_moduli_along_x_y_z_GPa": [212, 229, 146], "linear_compressibilities_along_x_y_z_per_TPa": [1.89, 1.78, 2.01], "longitudinal_sound_speed_km_per_s": 7.33, "transverse_sound_speed_km_per_s": 3.87, "mean_sound_speed_km_per_s": 4.32, "debye_temperature_K": 577, "minimum_lattice_thermal_conductivity_W_per_m_K": 1.7}, "structure": {"cell": {"a": 5.967, "b": 6.118, "c": 8.51}, "sites": [["Zn", "4e", 0, 0.25, 0.6225], ["Sc", "4a", 0, 0, 0], ["Ga", "4c", 0.25, 0.25, 0.25], ["O", "8h", 0, 0.0276, 0.2472], ["O", "8i", 0.2352, 0.25, 0.0148]], "relaxed_in": "r²SCAN", "starting_structure": "a calculated one from the Alexandria database"}, "ground_state": {"method": "r²SCAN", "program": "dft", "energy_above_hull_meV_per_atom": 54, "magnetic_order": "none"}, "run_times": {"this_property": ["r²SCAN relaxation in a fixed cell for the elastic constants, 7 runs (14 atoms, 5×5×5 k-mesh): from 6 s (4 steps) to 26 s (5 steps) on 16 vCPUs, summing to 1.8 min."]}}